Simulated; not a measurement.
{"material": "amorphous SiO₂/largely crystalline HfO₂ with an oxide layer of 75% Te and 25% Dy", "family": "dipole layers between amorphous silica and largely crystalline hafnia", "design": {"dopant": "Te", "codopant": "Dy", "share": 25}, "added_cations_1e14_per_cm2": {"Dy": 1.81, "Te": 5.44}, "method": "Learned potentials made this structure. NEP89 quenched the two films, and PET-MAD relaxed them, and then, with every mass set to 25 u, melted the middle of the stack at 5000 K, held it at 3200 K for 4.5 ps, cooled it to 1400 K in 9 ps and then to 100 K, and relaxed it. r²SCAN in our DFT code at 500 eV (PAW, Γ point, dipole correction) then relaxed it for up to 12 steps, towards 0.12 eV/Å. Atoms tagged 0 stayed where the potentials put them, and those tagged 2 moved as one body. The undoped stacks' and crystalline oxides' values were calculated beforehand in our DFT code, with the same PAW files. A threshold shift is the vacuum step of a blank, which is the same stack with a layer of HfO₂, less this stack's. The learned potential is poor for open 4f shells, so it melted Y in place of Dy, and only the DFT relaxation tells the two apart. There Dy is trivalent, with its 4f electrons held in the core, so their levels are left out of the gap.", "check_against_measurements": "This method missed its check: for six elements, differences between mean shifts were 0.32 V off, where 0.25 was allowed and predicting no change gives 0.44. That supports a large change's direction, and not its size. The other quantities are unchecked. Measured with Dy alone, in other stacks: about −0.25 V from a 1 nm cap, of which an unknown share reached the interface (Van Elshocht et al., Journal of Vacuum Science and Technology B 27, 209, 2009). No measured shift was compared for Te.", "limits": "There is no silicon channel, gate metal or fixed charge, and the layer was put at the interface by hand. The potentials have no explicit long-range electrostatics. PET-MAD's energies favour large dipoles more than r²SCAN's do, so it probably exaggerates differences between layers. The slab's free faces can set its gap. The melt's height is fixed by an assumed volume for each oxide, which the added thickness mostly repeats.", "note": "This is one small glass. Its step scatters from glass to glass by 0.6 to 1.2 V, depending on the layer, so only the mean of many is a prediction. A state's shares are as our DFT code divides it among the atoms, and another division would give other shares.", "caution": "Some of these results are doubtful; see the notes after them.", "zero_of_the_shifts": "The blank only adds HfO₂ to HfO₂, which should shift nothing, yet its vacuum step lies 0.26 ± 0.05 V from that of the stack with no layer, for an unknown cause. So the zero of these shifts is unsure by about that much, and those from the blank were mostly more negative than the measured ones.", "threshold_shift_of_all_cells_V": {"mean": -0.775, "standard_error": 0.076, "cells": 127, "mean_from_the_stack_with_no_layer": -0.503}, "r2SCAN": {"vacuum_step_hafnia_less_silica_eV": -0.772, "slab_gap_eV": 2.542, "highest_filled_state_shares": {"O": 0.78, "Si": 0.0, "Hf": 0.03, "Te": 0.18, "Dy": 0.0}, "lowest_empty_state_shares": {"O": 0.43, "Si": 0.02, "Hf": 0.02, "Te": 0.52, "Dy": 0.01}, "threshold_shift_V": -0.319, "largest_force_left_eV_per_angstrom": 0.107, "dopants": {"Dy": {"effective_coordination_number": 5.93, "oxygen_bond_angstrom": 2.287, "share_of_its_oxygens_on_Si": 0.23, "share_of_its_oxygens_on_Hf": 0.54}, "Te": {"effective_coordination_number": 3.2, "oxygen_bond_angstrom": 1.901, "share_of_its_oxygens_on_Si": 0.11, "share_of_its_oxygens_on_Hf": 0.74}}, "Si_O_Si_bridges": 46, "oxygens_on_one_Si": 4, "O_O_bonds": 0}, "structure_from_the_learned_potentials": {"cell_angstrom": [10.5, 10.5, 30.0], "elements": "O O O Si O O Si Si O O O O O O Si O O Si Si O O O Si O O Si Si Si Si O O O Si Si O O O O O O O O O Si O Si O O O O O O Si Si Si O Si O Si O Si O O Si O Si Si O O O O O O O Hf Hf O O O Hf O O O Hf O Hf Hf O O O O Hf O Hf O O Hf O Hf O Hf O O Hf O Hf O O O O O O Hf O O O O Hf Hf Hf O O O O O Hf O Hf O O O Hf Hf Hf O O Hf O Hf O O O O O Te O Te Te Te O Dy Dy O O Te Te O O O O O O O O O O O", "tags": "01010100010011000111100111110000001010000111001100110011100000001111001121211112211112222111111121111222212212222111221122211112121121122122112111111111111111111111111", "positions_angstrom": [[1.491, 1.993, 8.792], [3.073, 6.661, 12.112], [9.067, 2.102, 5.286], [4.953, 8.878, 11.859], [9.126, 8.83, 7.444], [0.838, 5.493, 11.337], [10.117, 4.784, 8.168], [3.852, 3.66, 6.455], [1.049, 8.034, 7.511], [4.8, 8.344, 10.321], [8.272, 7.332, 5.444], [5.706, 0.946, 8.013], [7.39, 2.219, 9.73], [0.308, 10.146, 8.902], [5.2, 6.271, 7.07], [8.322, 10.027, 5.249], [3.523, 3.583, 8.015], [0.652, 0.964, 9.701], [2.55, 3.346, 12.225], [1.127, 3.473, 12.993], [8.715, 9.05, 11.831], [2.605, 4.09, 5.543], [10.39, 8.672, 8.447], [3.759, 4.145, 13.026], [8.977, 6.394, 11.683], [8.557, 2.317, 10.887], [7.637, 10.185, 11.404], [9.77, 5.043, 11.225], [1.323, 4.971, 5.918], [8.034, 4.657, 5.64], [4.728, 7.453, 6.064], [4.507, 6.543, 8.517], [7.152, 0.854, 8.764], [3.943, 8.838, 6.36], [2.296, 7.427, 9.833], [4.949, 4.838, 6.366], [9.736, 4.682, 9.674], [9.481, 3.463, 7.464], [6.614, 1.457, 5.568], [8.233, 0.871, 7.546], [0.058, 4.29, 5.178], [7.483, 10.14, 9.774], [1.458, 3.13, 15.926], [3.758, 7.816, 9.186], [1.112, 4.947, 7.546], [1.286, 8.006, 5.898], [9.898, 1.796, 10.196], [3.732, 1.428, 9.963], [4.82, 10.1, 5.933], [6.773, 6.34, 7.331], [8.913, 3.699, 11.729], [9.874, 7.823, 9.711], [9.26, 3.594, 5.847], [5.319, 1.043, 6.423], [2.896, 2.699, 9.257], [3.163, 7.079, 21.322], [3.083, 0.711, 11.307], [9.29, 6.03, 7.529], [9.034, 8.709, 5.82], [0.013, 8.662, 5.17], [8.076, 6.075, 6.447], [2.578, 8.879, 5.51], [1.52, 6.485, 5.421], [8.101, 0.973, 5.923], [6.181, 9.961, 11.997], [1.763, 6.865, 11.296], [9.645, 7.847, 11.309], [0.661, 7.97, 11.918], [3.565, 8.89, 7.939], [4.25, 2.17, 6.027], [3.647, 9.875, 11.962], [9.1, 6.927, 16.773], [6.995, 5.427, 24.124], [5.388, 5.115, 18.583], [4.283, 5.664, 24.223], [6.835, 6.886, 18.478], [3.62, 0.148, 19.355], [2.442, 0.214, 17.006], [3.103, 8.084, 15.253], [4.399, 1.761, 24.263], [8.307, 0.312, 24.265], [1.273, 7.294, 16.76], [5.477, 0.02, 16.47], [9.797, 8.801, 20.65], [0.87, 1.568, 18.836], [7.064, 7.354, 23.437], [1.501, 3.62, 22.654], [5.361, 7.377, 24.656], [0.08, 3.544, 24.243], [1.434, 6.202, 14.195], [5.747, 1.827, 18.768], [9.937, 1.758, 20.267], [6.734, 5.996, 16.544], [1.69, 10.156, 18.731], [8.518, 1.371, 21.907], [0.874, 10.234, 20.787], [9.657, 9.134, 24.058], [2.479, 4.138, 20.945], [5.194, 4.272, 16.646], [10.296, 3.764, 19.972], [3.982, 5.324, 20.444], [8.123, 8.112, 24.83], [8.41, 6.237, 22.292], [9.273, 5.164, 23.817], [5.79, 2.011, 22.83], [4.108, 8.684, 20.45], [2.813, 2.17, 23.181], [4.993, 5.451, 22.408], [8.179, 2.148, 19.242], [2.429, 5.076, 23.66], [3.078, 0.053, 24.422], [8.582, 9.068, 22.348], [6.485, 3.932, 22.675], [3.712, 3.07, 17.635], [9.338, 3.979, 14.915], [3.45, 9.693, 22.093], [10.356, 6.824, 24.303], [4.272, 8.991, 23.893], [6.702, 3.612, 19.35], [3.226, 7.006, 17.395], [4.73, 3.711, 24.738], [5.591, 0.072, 24.383], [8.118, 3.351, 23.722], [7.77, 4.13, 21.093], [0.283, 7.11, 21.036], [9.302, 5.496, 20.593], [8.078, 5.176, 18.757], [9.484, 1.856, 23.6], [4.698, 2.508, 15.356], [0.305, 0.406, 24.21], [0.126, 8.761, 18.588], [4.128, 1.114, 17.606], [6.927, 0.171, 22.757], [8.466, 4.85, 16.606], [2.821, 8.341, 18.918], [2.976, 7.404, 24.119], [1.786, 0.274, 22.69], [5.318, 3.754, 20.77], [1.392, 6.882, 22.911], [5.897, 8.825, 22.49], [0.496, 1.916, 22.079], [0.076, 5.063, 22.272], [0.934, 8.85, 23.026], [6.411, 10.432, 20.644], [1.262, 7.883, 14.836], [5.222, 7.878, 13.056], [10.41, 6.819, 18.096], [5.289, 3.032, 13.681], [0.244, 2.746, 14.631], [7.371, 8.691, 17.51], [4.043, 6.322, 13.93], [1.546, 3.652, 18.293], [5.033, 7.908, 17.349], [7.054, 3.471, 17.048], [7.206, 0.44, 19.005], [6.148, 8.818, 16.099], [9.004, 10.429, 19.705], [3.844, 5.616, 16.065], [3.169, 1.839, 12.496], [5.472, 7.296, 19.936], [8.139, 1.146, 11.96], [5.862, 4.645, 14.438], [2.585, 3.607, 10.614], [2.722, 5.6, 18.69], [10.404, 4.832, 17.368], [1.507, 0.52, 11.008], [8.485, 7.414, 19.745]]}, "structure_after_r2SCAN": {"cell_angstrom": [10.5, 10.5, 30.0], "elements": "O O O Si O O Si Si O O O O O O Si O O Si Si O O O Si O O Si Si Si Si O O O Si Si O O O O O O O O O Si O Si O O O O O O Si Si Si O Si O Si O Si O O Si O Si Si O O O O O O O Hf Hf O O O Hf O O O Hf O Hf Hf O O O O Hf O Hf O O Hf O Hf O Hf O O Hf O Hf O O O O O O Hf O O O O Hf Hf Hf O O O O O Hf O Hf O O O Hf Hf Hf O O Hf O Hf O O O O O Te O Te Te Te O Dy Dy O O Te Te O O O O O O O O O O O", "tags": "01010100010011000111100111110000001010000111001100110011100000001111001121211112211112222111111121111222212212222111221122211112121121122122112111111111111111111111111", "positions_angstrom": [[1.491, 1.993, 8.792], [3.101, 6.56, 12.062], [9.067, 2.102, 5.286], [4.972, 8.912, 11.808], [9.126, 8.83, 7.444], [0.828, 5.482, 11.328], [10.117, 4.784, 8.168], [3.852, 3.66, 6.455], [1.049, 8.034, 7.511], [4.814, 8.377, 10.277], [8.272, 7.332, 5.444], [5.706, 0.946, 8.013], [7.385, 2.218, 9.73], [0.338, 10.129, 8.937], [5.2, 6.271, 7.07], [8.322, 10.027, 5.249], [3.523, 3.583, 8.015], [0.663, 0.966, 9.72], [2.763, 3.379, 12.248], [1.386, 3.603, 13.08], [8.715, 9.044, 11.823], [2.605, 4.09, 5.543], [10.39, 8.672, 8.447], [4.003, 4.17, 13.017], [8.971, 6.394, 11.676], [8.564, 2.312, 10.882], [7.649, 10.186, 11.385], [9.762, 5.046, 11.219], [1.323, 4.971, 5.918], [8.034, 4.657, 5.64], [4.728, 7.453, 6.064], [4.507, 6.543, 8.517], [7.152, 0.854, 8.764], [3.943, 8.838, 6.36], [2.3, 7.433, 9.834], [4.949, 4.838, 6.366], [9.729, 4.673, 9.669], [9.481, 3.463, 7.464], [6.614, 1.457, 5.568], [8.233, 0.871, 7.546], [0.058, 4.29, 5.178], [7.513, 10.135, 9.755], [1.856, 3.474, 15.974], [3.755, 7.817, 9.182], [1.112, 4.947, 7.546], [1.286, 8.006, 5.898], [9.888, 1.788, 10.171], [3.733, 1.409, 9.943], [4.82, 10.1, 5.933], [6.773, 6.34, 7.331], [8.927, 3.691, 11.727], [9.865, 7.816, 9.7], [9.26, 3.594, 5.847], [5.319, 1.043, 6.423], [2.907, 2.696, 9.263], [3.635, 7.478, 21.328], [3.105, 0.728, 11.317], [9.29, 6.03, 7.529], [9.034, 8.709, 5.82], [0.013, 8.662, 5.17], [8.076, 6.075, 6.447], [2.578, 8.879, 5.51], [1.52, 6.485, 5.421], [8.101, 0.973, 5.923], [6.17, 10.024, 11.94], [1.774, 6.84, 11.294], [9.657, 7.84, 11.304], [0.676, 7.958, 11.898], [3.565, 8.89, 7.939], [4.25, 2.17, 6.027], [3.629, 9.856, 11.938], [9.516, 7.327, 16.792], [7.474, 5.841, 24.142], [5.836, 5.525, 18.598], [4.762, 6.078, 24.242], [7.273, 7.287, 18.44], [4.071, 0.542, 19.332], [2.873, 0.636, 17.002], [3.436, 8.398, 15.148], [4.879, 2.175, 24.281], [8.786, 0.726, 24.284], [1.673, 7.69, 16.779], [5.872, 0.379, 16.452], [10.264, 9.221, 20.678], [1.327, 1.981, 18.871], [7.544, 7.768, 23.455], [1.98, 4.034, 22.672], [5.841, 7.791, 24.674], [0.56, 3.958, 24.261], [1.687, 6.526, 14.29], [6.2, 2.213, 18.751], [10.393, 2.174, 20.294], [7.156, 6.355, 16.522], [2.144, 10.576, 18.732], [8.999, 1.79, 21.928], [1.338, 10.627, 20.795], [10.137, 9.548, 24.077], [2.954, 4.532, 20.954], [5.611, 4.675, 16.68], [10.754, 4.176, 19.982], [4.441, 5.708, 20.468], [8.603, 8.526, 24.848], [8.889, 6.651, 22.31], [9.752, 5.578, 23.835], [6.269, 2.424, 22.848], [4.549, 9.091, 20.454], [3.293, 2.584, 23.199], [5.472, 5.865, 22.427], [8.63, 2.55, 19.246], [2.908, 5.49, 23.678], [3.557, 0.467, 24.441], [9.061, 9.481, 22.366], [6.964, 4.346, 22.693], [4.148, 3.495, 17.691], [9.709, 4.241, 14.945], [3.921, 10.103, 22.1], [10.836, 7.238, 24.321], [4.752, 9.404, 23.911], [7.151, 4.007, 19.364], [3.617, 7.396, 17.416], [5.21, 4.125, 24.756], [6.07, 0.485, 24.401], [8.597, 3.765, 23.74], [8.241, 4.535, 21.097], [0.737, 7.527, 21.049], [9.76, 5.891, 20.616], [8.509, 5.577, 18.756], [9.964, 2.27, 23.618], [5.045, 2.804, 15.453], [0.784, 0.82, 24.228], [0.56, 9.172, 18.575], [4.567, 1.54, 17.581], [7.406, 0.585, 22.775], [8.908, 5.222, 16.621], [3.248, 8.737, 18.924], [3.455, 7.818, 24.137], [2.266, 0.688, 22.708], [5.784, 4.15, 20.788], [1.872, 7.295, 22.93], [6.377, 9.239, 22.508], [0.977, 2.328, 22.09], [0.548, 5.47, 22.278], [1.414, 9.264, 23.044], [6.889, 10.888, 20.661], [1.592, 8.232, 14.871], [5.302, 7.892, 12.96], [10.803, 7.25, 18.13], [5.595, 3.248, 13.753], [0.596, 2.981, 14.778], [7.766, 9.074, 17.414], [4.126, 6.421, 13.911], [1.964, 4.068, 18.309], [5.43, 8.267, 17.287], [7.474, 3.855, 17.045], [7.665, 0.85, 19.017], [6.513, 9.187, 16.048], [9.467, 10.846, 19.719], [4.207, 5.966, 16.107], [3.294, 1.847, 12.494], [5.941, 7.762, 19.889], [8.155, 1.14, 11.952], [6.075, 4.922, 14.386], [2.688, 3.62, 10.63], [3.174, 6.007, 18.72], [10.813, 5.21, 17.368], [1.513, 0.587, 11.049], [8.968, 7.824, 19.693]]}, "notes_on_the_results": {"known_limit": "Where our DFT code holds a lanthanide's 4f shell in the core, it uses pslibrary's PAW files with an added f projector. That projector was set by agreement with VASP, so a repeat in VASP isn't wholly independent. "}, "run_times": ["melt and quench of 2 cells with the learned potential PET-MAD, 64 runs (167 atoms): 2,079 to 9,464 s each on 4 vCPUs (AMD EPYC, Intel Xeon).", "r²SCAN relaxation in our DFT code, 127 runs (167 atoms): 166 to 764 s each on 16 vCPUs (AMD EPYC, Intel Xeon).", "HSE06 single point in our DFT code, 4 runs (167 atoms): 463 to 773 s each on 16 vCPUs (AMD EPYC)."]}